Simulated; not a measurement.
{"formula": "UCoGa5", "space_group": "P4/mmm", "property": "magnetic ground state among collinear orders", "method": {"name": "r²SCAN", "program": "dft", "known_error": "On compounds of Ce, Yb and the actinides in our tests, it told rightly whether a magnet has a net moment or is an antiferromagnet in 29 of 41, and gave moments to 30 of 43 that have no magnetic order."}, "notes": ["The moments are spins alone, and a site's is that within a sphere whose radius is about 0.4 of its atom's shortest bond.", "The values with spin–orbit coupling rest on a further run, with no atom moved and the spins started along c. All the others leave it out.", "A partly filled 5f shell has several states in r²SCAN, and a calculation can end in one that is up to 0.1 eV per atom above the lowest, with another gap and another ranking of the magnetic orders. In our tests, r²SCAN's volumes for metals with moments on uranium ran from 4% too small to 7% too large.", "The moments on uranium are the spins alone, without the orbital moment, which opposes the spin and is usually as large or larger. The real moments on uranium, and their order, may be quite different, and in many such metals they vanish.", "The fillings of the 5f orbitals in these states weren't compared, so some of the difference between them may not be a coupling of the spins.", "DFT can miss strong correlation in the 5f bands of uranium, so the real states at the Fermi level may be quite different.", "r²SCAN can give a metal moments that are too large, or that the real one lacks, and can choose the wrong order."], "caution": "Some of these results are doubtful; see the notes after them.", "structure": {"cell": {"a": 4.211, "c": 6.772}, "sites": [["U", "1a", 0, 0, 0], ["Co", "1b", 0, 0, 0.5], ["Ga", "1c", 0.5, 0.5, 0], ["Ga", "4i", 0, 0.5, 0.3108]], "relaxed_in": "r²SCAN", "starting_structure": "a measured one from the Crystallography Open Database"}, "values": {"magnetic_order": "antiferromagnetic", "kind_of_order_is_decided_in_this_method": true, "net_moment_μB_per_formula_unit": 0.0, "site_moments_μB": {"U": [2.16, -2.16], "Co": [0.72, -0.72]}, "with_spin_orbit": {"sizes_of_spin_moments_μB": {"U": 1.99, "Co": 0.7}}, "without_it_on_the_same_k_points": {"sizes_of_spin_moments_μB": {"U": 2.16, "Co": 0.73}}, "list_of_orders": [{"order": "the ground state's order (spins opposed in all of the U–U pairs at 4.21 Å and none at 6.78 Å)", "energy_meV_per_magnetic_atom": -79}, {"order": "spins opposed in all of the U–U pairs at 4.21 Å and all at 6.78 Å", "energy_meV_per_magnetic_atom": -62}, {"order": "spins opposed in half of the U–U pairs at 4.21 Å and all at 6.78 Å", "energy_meV_per_magnetic_atom": -35}, {"order": "spins opposed in half of the U–U pairs at 4.21 Å and none at 6.78 Å", "energy_meV_per_magnetic_atom": -26}, {"order": "parallel spins", "energy_meV_per_magnetic_atom": 0}]}, "measured": ["Measurements find no magnetic order (quoted by Kaneko et al., Physica B Condensed Matter, 2003)."], "ground_state": {"method": "r²SCAN", "program": "dft", "energy_above_hull_meV_per_atom": 0}, "notes_on_the_results": {"notes": ["By their coarse meshes of k-points, the list's energies can be several meV off.", "Spins are parallel out to 3.39 Å, and opposed in all of the Co–Co pairs at 4.21 Å and in all of the U–U pairs at 4.21 Å. The spins form alternating (110) layers, 3.0 Å apart.", "This is the lowest state found from seven collinear starts. The list's distances and energies, per U or Co atom, are from rougher runs with fewer k-points, on the structure relaxed from parallel spins. With the two compared states relaxed and with the full k-points, this state lies 81 meV per U or Co atom below parallel spins. The list leaves out further states, from −4.2 up."]}}